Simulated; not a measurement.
{"kind": "a ferroelectric domain wall's energy and its barrier to moving", "material": "ZrO₂", "phase": "the polar orthorhombic phase (Pca2₁), with its long axis a, its polar and spacer layers of oxygen stacked along b, and its polar axis c. Its non-polar parent is taken as the cubic fluorite", "condition": "a bulk crystal strained across its polar axis, by +1.5% along a and 0% along b, with c relaxed, as in a film", "wall": "180° wall on (010), with the tetragonal pattern reversed and the polar layers in register, which is locally Pbca", "domains": "B is A under the operation (a,b,−c) about a cation's site of the cubic fluorite. The tetragonal pattern is the oxygen columns' alternating shift along a.", "route": "As the wall moves, each oxygen stays within its own tetrahedron of cations. A layer at the wall can shear into the monoclinic phase, which may be lower, and isn't counted as a form of this wall.", "method": "Plane-wave PAW DFT at 0 K, with no applied field and no zero-point energy, in our DFT code, whose builds are named with the runs below. The main method is r²SCAN+rVV10, on whose forces the structures were relaxed. The periodic cell has 132 sites and two walls, and is 56 Å long. Its first two vectors are the single domain's, and its third was free, under that domain's own stress, so that the energies are enthalpies. The two domains were joined at a plane and relaxed, from 1 start. The learned potential PET-MAD then relaxed 15 shaken or shifted copies of one wall, and found no other low form that passed our tests, which bar a sheared one. The step is a climbing elastic band of 11 images, on which one wall moves by 5.06 Å to its next like place, everywhere at once. PET-MAD relaxed 4 starting paths, and DFT 2 of them, with steps that the potential proposed. The barrier counts from the wall's own form, and a band can pass a monoclinic layer that lies lower than its images show. For those starts and steps, a rough term for long-range electric fields was added to the potential. All that was done again in r²SCAN and PBEsol, each from its own relaxed crystal. The values in LDA and HSE06 are single points on the main method's structures, stretched to each one's own lattice, which tend to agree better than separate relaxations would. Our DFT code's energies are on a 4×4×1 k-mesh through Γ, where the relaxations had it shifted, at a cutoff of 540 eV (510 in HSE06). Its search for lower electronic states was on for each of those points, which were closed shells, without spin. A real wall moves far more easily, by small nuclei and with the help of heat.", "numerical_checks": "In a few early wurtzites and PbTiO₃, VASP's wall energies and barriers on the same structures lay within 3% of these. In 19 walls a search three times as wide changed no energy by over 0.1%, and lowered no barrier by over 3.4 mJ/m² (7%). In short cells of 17 wurtzites and PbTiO₃ the RPA's wall energies lay 3 to 14% over r²SCAN's, and its barriers within 9%. In AgI, CuI and CuBr its energies were 25 to 290% higher, and its barriers up to 41%. In nine fluorites its energies lay within 3%, but for the Pbca wall's, which were about 10 mJ/m² (35 to 71%) lower, and its barriers were up to 54% higher. In longer cells GaN's values moved by under 1%, and the energy and barrier of PbTiO₃'s 90° wall by 1.5 and 11%.", "series": ["The 180° wall on (010), with the tetragonal pattern reversed and the polar layers in register, which is locally Pbca, moving so that each oxygen stays within its own tetrahedron of cations, in bulk ZrO₂ that is strained across its polar axis, changing the strain along a"], "lab_check": "No measured wall energy, barrier or binding energy was found for HfO₂ or ZrO₂, so these values are unchecked. Of the first twelve 180° walls calculated in Hf₀.₅Zr₀.₅O₂, the main method's lowest is the one that is locally Pbca, which is the one that has been imaged (PMC8814215). That is a weak test, since earlier calculations agree. A preprint's line scans find more La at two of HfO₂'s walls than in the domains (arXiv:2603.15041), and our mark, set beforehand, was that La paired with a vacancy binds by over 0.05 eV at more than half of the walls. It does so at four of the six that were calculated, one of them by only 0.07 eV, and the other two give no binding, since the vacancy hops. That too is weak, as it tests only a sign, and our rule for telling a hop was settled after those runs.", "wall_energy_mJ_per_m2": {"r²SCAN+rVV10": -6.4, "r²SCAN": 9.7, "PBEsol": -3.2, "LDA": -17.8, "HSE06": 18.5}, "barrier_to_one_step_mJ_per_m2": {"r²SCAN+rVV10": 561.9, "r²SCAN": 552.0, "PBEsol": 527.4, "LDA": 533.0, "HSE06": 515.8}, "agreement": "The methods disagree on the sign of the wall's energy, and span 196% of the largest value. The methods agree on the sign of the barrier, and span 8% of the largest value.", "frame": "The wall lies in the xy plane, with the domain A above it and B below, and a step moves it upwards, so that B grows. From the non-polar parent, A's cations are shifted against its anions towards +x, and B's towards −x, and at a 90° wall both towards +z as well. A row is a line of atoms along x.", "in_r²SCAN+rVV10": {"single_domain": {"lattice_Å": {"a": 5.35, "b": 5.06, "c": 5.062}, "tensile_stress_GPa": {"a": 4.9, "b": 1.5, "c": 0.0}, "change_of_polarisation_as_the_wall_passes_by_Berry_phases_µC_per_cm2": 101.4}, "expansion_across_the_wall_pm": -4, "offset_of_A's_cation_lattice_from_B's_along_x_and_y_pm": [-9, 0], "rows_across_the_wall": {"columns": "element, height above the wall (Å), shift along x (Å) from the middle of its four cations in the cubic parent", "rows": ["O -7.6 0.566", "O -7.6 0.569", "O -5.1 -0.001", "O -5.1 -0.001", "O -2.5 0.606", "O -2.5 0.619", "O 0.0 0.014", "O 0.0 -0.014", "O 2.5 -0.619", "O 2.5 -0.606", "O 5.1 0.001", "O 5.1 0.002", "O 7.6 -0.569", "O 7.6 -0.566"]}, "bonds_and_charges": {"about": "An ion's neighbours are the counter-ions within 1.27 times the mean of its three shortest bonds.", "in_a_domain": {"O": {"least_and_most_Bader_charge": [-1.35, -1.34]}, "Zr": {"ions_by_number_of_neighbours": {"7": 4}, "shortest_mean_longest_bond_Å": [2.036, 2.168, 2.285], "least_and_most_Bader_charge": [2.69, 2.69]}}, "within_2.9_Å_of_the_wall": {"O": {"least_and_most_Bader_charge": [-1.35, -1.34]}, "Zr": {"ions_by_number_of_neighbours": {"7": 4}, "shortest_mean_longest_bond_Å": [2.039, 2.166, 2.234], "least_and_most_Bader_charge": [2.69, 2.69]}}, "the_same_at_the_top_of_the_step": {"O": {"least_and_most_Bader_charge": [-1.36, -1.32]}, "Zr": {"ions_by_number_of_neighbours": {"7": 2, "8": 2}, "shortest_mean_longest_bond_Å": [2.057, 2.205, 2.601], "least_and_most_Bader_charge": [2.69, 2.71]}}}, "step": {"wall's_area_in_the_cell_Å2": 27.1, "images'_energies_meV": [0, 40, 303, 722, 950, 604, 199, 606, 950, 715, 301, 44, 0], "share_of_the_step's_dipole_by_formal_charges": [0.0, 0.03, 0.15, 0.27, 0.4, 0.49, 0.5, 0.5, 0.6, 0.73, 0.85, 0.96, 1.0], "furthest_move": "O, by 1.80 Å", "order": "The cell's 2 moving rows go one after another.", "field_that_would_tilt_every_image_below_the_start_to_first_order_MV_per_cm": 31.0}}, "in_r²SCAN": {"lattice_Å": {"a": 5.365, "b": 5.072, "c": 5.079}, "tensile_stress_GPa": {"a": 4.5, "b": 1.4, "c": 0.0}, "change_of_polarisation_as_the_wall_passes_by_Berry_phases_µC_per_cm2": 95.9}, "in_PBEsol": {"lattice_Å": {"a": 5.335, "b": 5.05, "c": 5.048}, "tensile_stress_GPa": {"a": 4.7, "b": 1.5, "c": 0.0}, "change_of_polarisation_as_the_wall_passes_by_Berry_phases_µC_per_cm2": 103.1}, "band_edges": {"about": "On the k-mesh, with the potentials lined up in the middles of the domains.", "r²SCAN+rVV10": {"gap_of_a_single_domain_eV": 4.381, "gap_of_the_cell_with_walls_eV": 4.327, "shifts_of_its_valence_and_conduction_edges_eV": [-0.01, -0.06]}, "HSE06": {"gap_of_a_single_domain_eV": 5.501, "gap_of_the_cell_with_walls_eV": 5.444, "shifts_of_its_valence_and_conduction_edges_eV": [-0.01, -0.06]}}, "structure_in_r²SCAN+rVV10": {"about": "The atoms within 5.5 Å of the plane where the domains were joined, in Å.", "cell": [[5.062, 0.0, 0.0], [0.0, 5.35, 0.0], [0.0, 0.001, 55.581]], "atoms": ["O 1.311 1.442 -4.852", "O 3.842 1.231 -4.852", "O 1.311 4.121 -5.239", "O 3.842 3.903 -5.238", "Zr 0.049 2.849 -3.868", "Zr 2.580 -0.174 -3.868", "O 1.905 0.688 -2.139", "O 4.436 1.988 -2.139", "O 1.918 3.363 -2.897", "O 4.449 4.663 -2.897", "Zr 0.017 0.182 -1.164", "Zr 2.548 2.494 -1.163", "O 1.283 1.400 0.217", "O 3.814 1.277 0.217", "O 1.254 3.952 -0.221", "O 3.785 4.075 -0.221", "Zr -0.011 2.858 1.160", "Zr 2.520 -0.181 1.160", "O 0.619 1.988 2.893", "O 3.150 0.688 2.893", "O 0.632 4.664 2.136", "O 3.163 3.363 2.136", "Zr -0.043 0.175 3.865", "Zr 2.488 2.502 3.864", "O 1.226 1.230 5.235", "O 3.757 1.448 5.234", "O 1.227 3.908 4.848", "O 3.758 4.120 4.848"]}, "run_times": ["r²SCAN+rVV10 relaxation of the unit cell in our DFT code, with starts or steps proposed by the learned potential PET-MAD, and its Berry phases, 2 runs (12 atoms): 42 to 151 s each on 8 vCPUs (AMD EPYC, Intel Xeon).", "r²SCAN+rVV10 relaxations and elastic bands of a clean wall in our DFT code, with starts or steps proposed by the learned potential PET-MAD and a rough term for long-range fields (132 atoms): 10,748 s on 16 vCPUs (Intel Xeon).", "r²SCAN+rVV10 single points in our DFT code, with a search for lower electronic states (132 atoms): 733 s on 16 vCPUs (AMD EPYC).", "LDA relaxation of the unit cell in our DFT code, with starts or steps proposed by the learned potential PET-MAD, and its Berry phases, 2 runs (12 atoms): 42 to 64 s each on 8 vCPUs (AMD EPYC, Intel Xeon).", "LDA single points in our DFT code, with a search for lower electronic states (132 atoms): 275 s on 16 vCPUs (Intel Xeon).", "HSE06 relaxation of the unit cell in our DFT code, with starts or steps proposed by the learned potential PET-MAD, 2 runs (12 atoms): 51 to 74 s each on 8 vCPUs (AMD EPYC, Intel Xeon).", "HSE06 single points in our DFT code, with a search for lower electronic states (132 atoms): 104 s on one H100.", "r²SCAN relaxation of the unit cell in our DFT code, with starts or steps proposed by the learned potential PET-MAD, and its Berry phases, 2 runs (12 atoms): 49 to 148 s each on 8 vCPUs (AMD EPYC, Intel Xeon).", "r²SCAN relaxations and elastic bands of a clean wall in our DFT code, with starts or steps proposed by the learned potential PET-MAD and a rough term for long-range fields (132 atoms): 10,814 s on 16 vCPUs (Intel Xeon).", "r²SCAN single points in our DFT code, with a search for lower electronic states (132 atoms): 542 s on 16 vCPUs (AMD EPYC).", "PBEsol relaxation of the unit cell in our DFT code, with starts or steps proposed by the learned potential PET-MAD, and its Berry phases, 2 runs (12 atoms): 51 to 102 s each on 8 vCPUs (AMD EPYC, Intel Xeon).", "PBEsol relaxations and elastic bands of a clean wall in our DFT code, with starts or steps proposed by the learned potential PET-MAD and a rough term for long-range fields (132 atoms): 11,015 s on 16 vCPUs (Intel Xeon).", "PBEsol single points in our DFT code, with a search for lower electronic states (132 atoms): 134 s on 16 vCPUs (AMD EPYC)."]}